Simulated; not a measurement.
{"material": "amorphous SiO₂/largely crystalline HfO₂ with an oxide layer of 50% Po and 50% Ti", "family": "dipole layers between amorphous silica and largely crystalline hafnia", "design": {"dopant": "Po", "codopant": "Ti", "share": 50}, "added_cations_1e14_per_cm2": {"Po": 3.63, "Ti": 3.63}, "method": "Learned potentials made this structure. NEP89 quenched the two films, and PET-MAD relaxed them, and then, with every mass set to 25 u, melted the middle of the stack at 5000 K, held it at 3200 K for 4.5 ps, cooled it to 1400 K in 9 ps and then to 100 K, and relaxed it. r²SCAN at 500 eV (PAW, Γ point, dipole correction) then relaxed it for up to 12 steps, towards 0.12 eV/Å. Atoms tagged 0 stayed where the potentials put them, and those tagged 2 moved as one body. The undoped stacks' and crystalline oxides' values were calculated beforehand in the DFT code, with the same PAW files. A threshold shift is the vacuum step of a blank, which is the same stack with a layer of HfO₂, less this stack's.", "check_against_measurements": "This method missed its check: for six elements, differences between mean shifts were 0.32 V off, where 0.25 was allowed and predicting no change gives 0.44. That supports a large change's direction, and not its size. The other quantities are unchecked. No measured shift was compared for Po. Measured with Ti alone, in other stacks: about +0.25 V for 1 nm of its oxide (Maeng et al., Applied Physics Letters 96, 082905, 2010).", "limits": "There is no silicon channel, gate metal or fixed charge, and the layer was put at the interface by hand. The potentials have no explicit long-range electrostatics. PET-MAD's energies favour large dipoles more than r²SCAN's do, so it probably exaggerates differences between layers. The slab's free faces can set its gap. The melt's height is fixed by an assumed volume for each oxide, which the added thickness mostly repeats.", "note": "This is one small glass. Its step scatters from glass to glass by 0.6 to 1.2 V, depending on the layer, so only the mean of many is a prediction. A state's shares are as the DFT code divides it among the atoms, and another division would give other shares.", "zero_of_the_shifts": "The blank only adds HfO₂ to HfO₂, which should shift nothing, yet its vacuum step lies 0.26 ± 0.05 V from that of the stack with no layer, for an unknown cause. So the zero of these shifts is unsure by about that much, and those from the blank were mostly more negative than the measured ones.", "threshold_shift_of_all_cells_V": {"mean": -0.823, "standard_error": 0.069, "cells": 125, "mean_from_the_stack_with_no_layer": -0.55}, "r2SCAN": {"vacuum_step_hafnia_less_silica_eV": -0.406, "slab_gap_eV": 2.719, "highest_filled_state_shares": {"O": 0.95, "Si": 0.0, "Hf": 0.05, "Ti": 0.0, "Po": 0.0}, "lowest_empty_state_shares": {"O": 0.36, "Si": 0.01, "Hf": 0.03, "Ti": 0.25, "Po": 0.35}, "threshold_shift_V": -1.424, "largest_force_left_eV_per_angstrom": 1.385, "dopants": {"Po": {"effective_coordination_number": 3.55, "oxygen_bond_angstrom": 2.051, "share_of_its_oxygens_on_Si": 0.57, "share_of_its_oxygens_on_Hf": 0.43}, "Ti": {"effective_coordination_number": 4.31, "oxygen_bond_angstrom": 1.867, "share_of_its_oxygens_on_Si": 0.24, "share_of_its_oxygens_on_Hf": 0.65}}, "Si_O_Si_bridges": 42, "oxygens_on_one_Si": 12, "O_O_bonds": 0}, "structure_from_the_learned_potentials": {"cell_angstrom": [10.5, 10.5, 29.0], "elements": "O O Si O O Si O O O O Si Si O Si O O Si Si Si O Si O O O Si Si O O O O Si Si O O O O Si O O O O O Si O Si Si O Si O O O O Si O O O O O O O O Si O Si Si Si O O Si O O O O O Hf O O O O O O Hf Hf Hf Hf O Hf Hf O O O O O O O Hf O Hf O O O O O O Hf O Hf Hf O O Hf O Hf O O O O O Hf Hf Hf O O Hf O O O Hf O O O Hf Hf O O Hf O O O O Hf Hf O O Ti O O Po O O O Ti O O Po O O O Po O O O O Ti O Ti Po O", "tags": "100111001101111001110010100101000110100000010100001100010110011111110101211221212111122111112222212112211222112221221111111122221112212212112222111111111111111111111111", "positions_angstrom": [[0.394, 3.26, 11.656], [4.109, 6.675, 7.28], [1.584, 4.051, 7.804], [7.68, 9.399, 13.061], [1.795, 9.637, 19.495], [0.694, 4.46, 10.578], [2.352, 7.379, 5.527], [8.678, 5.124, 7.421], [3.564, 2.202, 9.998], [7.217, 5.675, 10.978], [1.629, 8.667, 6.248], [10.282, 3.759, 13.092], [9.658, 0.543, 11.007], [0.831, 9.645, 8.752], [7.861, 10.036, 9.626], [1.655, 8.47, 7.874], [7.398, 9.168, 8.336], [4.23, 0.934, 13.784], [6.149, 9.224, 13.491], [3.518, 1.487, 15.105], [3.836, 0.393, 6.105], [2.869, 3.189, 7.336], [10.311, 8.87, 12.672], [0.127, 3.354, 7.639], [4.211, 7.3, 11.989], [7.943, 5.652, 6.057], [7.91, 9.407, 5.236], [0.354, 8.854, 10.102], [6.96, 10.434, 7.416], [1.86, 0.363, 9.003], [5.672, 6.67, 7.7], [6.789, 10.482, 5.796], [5.194, 10.15, 5.555], [10.035, 0.073, 8.347], [3.953, 10.254, 10.38], [5.534, 3.272, 6.462], [0.142, 9.832, 11.41], [0.074, 8.82, 5.76], [6.182, 8.06, 8.396], [6.534, 6.389, 6.369], [7.602, 4.289, 5.184], [2.514, 9.981, 5.853], [3.943, 3.288, 6.106], [1.002, 4.443, 13.947], [9.007, 8.393, 5.962], [3.011, 9.797, 11.626], [3.984, 0.674, 7.711], [2.973, 6.073, 6.274], [8.116, 2.613, 7.087], [3.692, 1.853, 5.351], [3.027, 4.113, 11.912], [1.766, 4.225, 9.418], [9.042, 3.619, 7.935], [3.614, 4.779, 5.452], [7.008, 1.477, 5.151], [5.361, 8.407, 12.307], [8.846, 6.849, 5.41], [9.71, 4.823, 9.826], [9.515, 2.702, 14.053], [8.65, 8.45, 7.561], [5.913, 5.393, 8.668], [3.392, 0.782, 9.22], [5.704, 0.256, 13.907], [9.04, 0.77, 9.496], [4.076, 3.018, 11.298], [5.831, 5.287, 10.302], [1.579, 0.023, 11.631], [5.412, 3.798, 10.807], [7.038, 2.917, 5.921], [6.051, 8.262, 14.761], [1.665, 5.462, 7.025], [1.032, 2.433, 16.12], [0.6, 6.008, 23.842], [6.759, 1.433, 18.723], [3.126, 4.016, 19.458], [8.24, 7.749, 21.834], [5.52, 0.754, 22.029], [2.244, 2.246, 18.499], [8.285, 2.497, 23.788], [4.35, 9.621, 20.133], [0.595, 2.508, 23.848], [8.195, 7.772, 19.763], [0.316, 9.135, 18.14], [1.438, 5.903, 17.469], [3.122, 7.918, 19.687], [0.593, 9.511, 23.849], [6.992, 4.248, 23.415], [8.388, 6.325, 16.535], [1.116, 4.549, 19.129], [8.911, 2.808, 17.763], [6.489, 6.889, 19.686], [9.059, 7.857, 17.919], [8.24, 4.246, 21.83], [8.285, 9.494, 23.794], [5.52, 4.254, 22.025], [1.742, 7.759, 23.42], [0.27, 0.756, 22.032], [2.982, 0.78, 19.685], [2.99, 7.765, 21.833], [7.556, 4.942, 18.138], [9.623, 9.464, 20.108], [8.24, 0.746, 21.836], [5.52, 7.757, 22.027], [5.222, 3.866, 18.584], [6.811, 3.141, 17.493], [0.268, 7.758, 22.033], [4.404, 2.504, 22.314], [6.991, 7.749, 23.418], [7.127, 9.637, 19.712], [4.057, 2.409, 20.3], [1.74, 0.758, 23.423], [8.29, 5.993, 23.789], [9.656, 2.503, 22.317], [10.03, 5.314, 17.257], [5.844, 2.502, 23.842], [3.036, 9.51, 23.793], [9.644, 10.388, 15.131], [3.246, 5.102, 17.738], [5.43, 5.872, 18.445], [9.718, 1.589, 16.232], [9.588, 4.296, 19.112], [9.511, 2.479, 20.204], [2.313, 6.068, 15.457], [8.555, 0.752, 19.59], [2.991, 4.257, 21.829], [3.041, 6.009, 23.784], [3.038, 2.512, 23.791], [9.658, 6.003, 22.316], [6.305, 6.703, 16.762], [8.099, 4.787, 15.31], [3.946, 5.975, 20.112], [9.654, 9.506, 22.32], [6.989, 0.749, 23.42], [0.938, 7.859, 16.534], [5.847, 6.002, 23.839], [4.408, 6.005, 22.311], [1.394, 7.29, 18.897], [0.27, 4.253, 22.031], [6.162, 9.598, 17.146], [2.91, 8.179, 11.567], [1.745, 4.256, 23.418], [4.403, 9.506, 22.318], [5.842, 9.502, 23.846], [2.991, 0.763, 21.836], [5.274, 8.242, 16.411], [1.464, 10.449, 16.915], [0.8, 5.864, 11.392], [3.01, 4.575, 13.987], [5.778, 3.574, 15.762], [8.972, 7.516, 15.009], [4.675, 6.32, 10.816], [2.41, 1.422, 16.722], [3.69, 6.506, 13.346], [9.57, 0.286, 17.891], [2.034, 8.01, 14.807], [3.428, 10.17, 13.149], [3.599, 8.771, 15.683], [9.335, 6.04, 20.16], [7.261, 3.287, 14.321], [7.707, 1.947, 15.78], [4.27, 7.675, 18.055], [9.114, 4.893, 12.744], [4.096, 0.59, 18.017], [5.716, 10.36, 18.705], [8.872, 2.378, 9.273], [9.12, 9.051, 14.107], [9.2, 6.297, 11.238], [4.405, 2.085, 12.614]]}, "structure_after_r2SCAN": {"cell_angstrom": [10.5, 10.5, 29.0], "elements": "O O Si O O Si O O O O Si Si O Si O O Si Si Si O Si O O O Si Si O O O O Si Si O O O O Si O O O O O Si O Si Si O Si O O O O Si O O O O O O O O Si O Si Si Si O O Si O O O O O Hf O O O O O O Hf Hf Hf Hf O Hf Hf O O O O O O O Hf O Hf O O O O O O Hf O Hf Hf O O Hf O Hf O O O O O Hf Hf Hf O O Hf O O O Hf O O O Hf Hf O O Hf O O O O Hf Hf O O Ti O O Po O O O Ti O O Po O O O Po O O O O Ti O Ti Po O", "tags": "100111001101111001110010100101000110100000010100001100010110011111110101211221212111122111112222212112211222112221221111111122221112212212112222111111111111111111111111", "positions_angstrom": [[0.531, 3.289, 11.621], [4.109, 6.675, 7.28], [1.584, 4.051, 7.804], [8.079, 9.239, 12.593], [2.557, 9.756, 19.445], [0.756, 4.486, 10.538], [2.352, 7.379, 5.527], [8.678, 5.124, 7.421], [3.754, 2.148, 10.004], [7.318, 5.817, 10.937], [1.629, 8.667, 6.248], [10.496, 3.782, 13.084], [9.788, 0.539, 11.004], [0.895, 9.644, 8.795], [7.906, 10.042, 9.615], [1.655, 8.47, 7.874], [7.398, 9.168, 8.336], [4.695, 0.906, 13.678], [6.648, 9.151, 13.333], [4.141, 1.544, 15.034], [3.836, 0.393, 6.105], [2.869, 3.189, 7.336], [10.567, 8.917, 12.766], [0.127, 3.354, 7.639], [4.381, 7.223, 12.053], [7.943, 5.652, 6.057], [7.91, 9.407, 5.236], [0.468, 8.858, 10.164], [6.96, 10.434, 7.416], [1.921, 0.362, 9.063], [5.672, 6.67, 7.7], [6.789, 10.482, 5.796], [5.194, 10.15, 5.555], [10.099, 0.049, 8.367], [4.049, 10.167, 10.351], [5.534, 3.272, 6.462], [0.286, 9.855, 11.473], [0.074, 8.82, 5.76], [6.182, 8.06, 8.396], [6.534, 6.389, 6.369], [7.602, 4.289, 5.184], [2.514, 9.981, 5.853], [3.943, 3.288, 6.106], [1.217, 4.56, 13.846], [9.007, 8.393, 5.962], [3.173, 9.793, 11.674], [3.984, 0.674, 7.711], [2.973, 6.073, 6.274], [8.116, 2.613, 7.087], [3.692, 1.853, 5.351], [3.229, 3.938, 11.976], [1.83, 4.214, 9.398], [9.042, 3.619, 7.935], [3.614, 4.779, 5.452], [7.008, 1.477, 5.151], [5.58, 8.219, 12.493], [8.846, 6.849, 5.41], [9.746, 4.836, 9.838], [9.85, 2.671, 14.044], [8.65, 8.45, 7.561], [5.913, 5.393, 8.668], [3.469, 0.743, 9.242], [6.127, 0.156, 13.706], [9.107, 0.751, 9.515], [4.327, 2.964, 11.281], [5.941, 5.328, 10.294], [1.746, 0.022, 11.677], [5.598, 3.828, 10.78], [7.038, 2.917, 5.921], [7.135, 8.452, 14.76], [1.665, 5.462, 7.025], [1.543, 2.323, 15.928], [1.396, 6.128, 23.781], [7.449, 1.519, 18.722], [3.846, 4.158, 19.457], [9.036, 7.869, 21.772], [6.315, 0.873, 21.967], [2.955, 2.295, 18.351], [9.08, 2.617, 23.727], [5.109, 9.738, 20.078], [1.39, 2.628, 23.786], [8.94, 7.88, 19.724], [1.036, 9.235, 18.156], [2.094, 5.976, 17.549], [3.859, 8.048, 19.66], [1.388, 9.63, 23.787], [7.788, 4.368, 23.354], [9.103, 6.354, 16.533], [1.817, 4.596, 19.125], [9.525, 2.819, 17.711], [7.233, 7.009, 19.641], [9.761, 7.901, 17.859], [9.036, 4.366, 21.769], [9.08, 9.614, 23.732], [6.315, 4.373, 21.964], [2.538, 7.879, 23.358], [1.065, 0.876, 21.97], [3.752, 0.891, 19.608], [3.786, 7.884, 21.771], [8.247, 5.006, 18.176], [10.39, 9.579, 20.022], [9.036, 0.865, 21.774], [6.315, 7.876, 21.966], [5.905, 4.007, 18.631], [7.432, 3.231, 17.528], [1.063, 7.878, 21.971], [5.2, 2.624, 22.253], [7.786, 7.869, 23.357], [7.897, 9.734, 19.633], [4.75, 2.529, 20.23], [2.536, 0.878, 23.361], [9.085, 6.113, 23.727], [10.451, 2.623, 22.256], [10.706, 5.322, 17.25], [6.639, 2.622, 23.781], [3.831, 9.63, 23.732], [9.825, 10.35, 15.09], [3.935, 5.267, 17.725], [6.149, 5.998, 18.432], [10.14, 1.621, 16.102], [10.248, 4.373, 19.11], [10.274, 2.562, 20.133], [2.652, 5.987, 15.437], [9.29, 0.868, 19.509], [3.787, 4.376, 21.768], [3.836, 6.128, 23.722], [3.834, 2.631, 23.73], [10.453, 6.122, 22.255], [7.01, 6.762, 16.7], [8.634, 4.704, 15.443], [4.692, 6.103, 20.06], [10.449, 9.625, 22.258], [7.785, 0.868, 23.358], [1.637, 7.904, 16.615], [6.643, 6.122, 23.778], [5.203, 6.125, 22.25], [2.121, 7.388, 18.958], [1.065, 4.373, 21.97], [6.895, 9.663, 17.057], [3.096, 8.173, 11.754], [2.541, 4.376, 23.356], [5.199, 9.626, 22.257], [6.638, 9.621, 23.785], [3.786, 0.882, 21.775], [6.016, 8.285, 16.344], [2.25, 10.379, 16.814], [0.908, 5.898, 11.324], [3.186, 4.435, 14.016], [6.206, 3.718, 15.879], [9.723, 7.38, 14.922], [4.759, 6.336, 10.786], [2.993, 1.458, 16.627], [3.924, 6.302, 13.33], [10.294, 0.354, 17.787], [2.55, 7.947, 14.817], [3.701, 10.257, 13.126], [4.384, 8.44, 15.346], [10.098, 6.146, 20.092], [7.589, 3.364, 14.444], [8.066, 1.957, 15.815], [5.025, 7.84, 17.998], [9.266, 4.882, 12.764], [4.856, 0.645, 17.958], [6.447, 10.406, 18.632], [8.899, 2.356, 9.272], [9.265, 8.969, 14.129], [9.319, 6.29, 11.306], [4.867, 2.046, 12.515]]}, "run_times": ["melt and quench of 2 cells with the learned potential PET-MAD, 64 runs (168 atoms): 2,137 to 4,847 s each on 4 vCPUs (AMD EPYC, Intel Xeon).", "r²SCAN relaxation, 127 runs (168 atoms): 443 to 2,405 s each on 16 vCPUs (AMD EPYC, Intel Xeon).", "HSE06 single point, 4 runs (168 atoms): 873 to 1,854 s each on 16 vCPUs (AMD EPYC, Intel Xeon)."]}